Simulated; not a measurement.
{"formula": "Nb12Al3Sn", "space_group": "Pmmm", "property": "relaxed structure and formation energy", "method": {"name": "r²SCAN", "program": "dft", "known_error": "On alloys and other crystals with few anions or none in our tests, it missed measured formation enthalpies by 0.05 eV per atom and volumes by 1.5% on average. Its competing phases and elements may have used any of our builds. Put on one zero, their energies agreed within 0.13 meV per atom in nine of ten, but about one magnetic run in fifty ended in another state."}, "notes": ["A learned potential took the relaxation's first steps, and DFT finished it. No distortion of lower symmetry was looked for, except any that an order of spins or orbitals brings, so the crystal may be unstable against one.", "The values with spin–orbit coupling rest on a further run, with no atom moved. All the others leave it out.", "The hull is built from a list of measured and predicted phases of these elements, in the same method. Most of those were relaxed by a learned potential and then loosely by DFT, which in a few left the potential's cell as it was.", "In our tests the cohesive energies of 22 transition metals missed by 0.4 eV per atom on average, and a compound carries its elements' errors in proportion.", "The states at the Fermi level are averaged over about 0.1 eV.", "A label such as Nb1 counts that element's sites, in the structure's order.", "The formation energy is relative to bcc Nb, fcc Al and grey Sn.", "Our list of phases has no other structure of this formula, so none was compared.", "r²SCAN puts grey tin, the reference for Sn, about 0.1 eV per atom too far below white tin, the metal (against the real difference in Mehl et al., arXiv:2010.07168). So a metal's formation energy can be about 0.1 eV too high for each Sn atom, as our fit to measured intermetallics also finds, with a wide scatter. That changes its energy above the hull only where elemental Sn is a competing phase."], "structure": {"cell": {"a": 5.208, "b": 5.239, "c": 10.401}, "sites": [["Nb", "2i", 0.2601, 0, 0], ["Nb", "2j", 0.2391, 0, 0.5], ["Nb", "2r", 0, 0.5, 0.1243], ["Nb", "2r", 0, 0.5, 0.3677], ["Nb", "4v", 0.5, 0.2443, 0.2429], ["Al", "1f", 0.5, 0.5, 0], ["Al", "2q", 0, 0, 0.2506], ["Sn", "1h", 0.5, 0.5, 0.5]], "relaxed_in": "r²SCAN", "before_relaxation": {"source": "a calculated one from the Alexandria database", "space_group": "Pmmm", "cell": {"a": 5.247, "b": 5.253, "c": 10.443}, "sites": [["Nb", "2i", 0.256, 0, 0], ["Nb", "2j", 0.242, 0, 0.5], ["Nb", "2r", 0, 0.5, 0.1242], ["Nb", "2r", 0, 0.5, 0.3698], ["Nb", "4v", 0.5, 0.2453, 0.2432], ["Al", "1f", 0.5, 0.5, 0], ["Al", "2q", 0, 0, 0.2508], ["Sn", "1h", 0.5, 0.5, 0.5]]}}, "values": {"formation_energy_eV_per_atom": -0.225, "energy_above_hull_meV_per_atom": 28, "cohesive_energy_eV_per_atom": 5.93, "band_gap_eV": 0.0, "states_at_fermi_level_per_eV_per_atom": 1.32, "unenhanced_sommerfeld_coefficient_mJ_per_K2_per_mol_of_atoms": 3.11, "density_g_per_cm3": 7.69, "volume_Å3_per_atom": 17.74, "magnetic_order": "none", "formation_energy_with_spin_orbit_eV_per_atom": -0.226, "band_gap_with_spin_orbit_eV": 0.0, "states_at_fermi_level_with_spin_orbit_per_eV_per_atom": 1.32, "dimensions_of_bonding": 3, "is_polar": false, "nearest_neighbours_Å": {"Nb–Nb": 2.49, "Nb–Al": 2.86, "Nb–Sn": 2.95}, "neighbours": {"Nb1 and Nb3": "10 Nb (2 at 2.50 to 2.71 and 8 at 3.10 to 3.22 Å) and 4 Al at 2.90 to 2.94 Å", "Nb2 and Nb4": "10 Nb (2 at 2.49 to 2.75 and 8 at 3.20 to 3.26 Å), 2 Al at 2.88 to 2.89 Å and 2 Sn at 2.95 Å", "Nb5": "10 Nb (2 at 2.56 to 2.68 and 8 at 3.10 to 3.26 Å), 3 Al (1 at 2.86 and 2 at 2.90 Å) and 1 Sn at 2.99 Å", "Al1 and Al2": "12 Nb at 2.86 to 2.94 Å [icosahedron]", "Sn": "12 Nb (8 at 2.95 and 4 at 2.99 Å) [icosahedron]"}, "lowest_mixture_of_other_formulas": [{"formula": "Nb2Al", "space_group": "P4_2/mnm", "share_of_atoms": 0.562, "formation_energy_eV_per_atom": -0.349, "structure_is_from": "the Materials Project"}, {"formula": "Nb3Sn", "space_group": "Pm-3n", "share_of_atoms": 0.25, "formation_energy_eV_per_atom": -0.226, "structure_is_from": "the Materials Project"}, {"formula": "Nb", "share_of_atoms": 0.188}], "energy_above_that_mixture_meV_per_atom": 28}, "notes_on_the_results": {"notes": ["No lower state came from starting with parallel or opposed spins."]}, "run_times": {"relaxation_and_ground_state": ["The learned potential PET-MAD, first guess at the structure, which DFT may not use (16 atoms): 9 s on 4 vCPUs (Intel Xeon).", "r²SCAN single point, 2 runs (16 atoms): 21 s (144 k-points, light settings) and 34 s (36 k-points, spin-polarised) on 4 vCPUs (AMD EPYC).", "r²SCAN single point, 13 runs (16 atoms): from 13 s to 31 s (both of those: 144 k-points, spin-polarised, light settings) on 16 vCPUs (AMD EPYC), summing to 3.7 min.", "r²SCAN relaxation (16 atoms, 144 k-points, 7 steps): 16 s on 16 vCPUs (AMD EPYC).", "r²SCAN single point with band energies (16 atoms, 180 k-points, bands at 170 k-points): 17 s on 16 vCPUs (AMD EPYC).", "r²SCAN single point with density of states (16 atoms, 64 k-points, 512-point k-mesh for the density of states): 14 s on 16 vCPUs (AMD EPYC).", "r²SCAN+SOC single point with density of states (16 atoms, 64 k-points, 512-point k-mesh for the density of states): 36 s on 16 vCPUs (AMD EPYC).", "Together these used 85 vCPU-minutes."]}}